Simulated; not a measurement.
{"formula": "SrCoGe2O6", "space_group": "C2/c", "property": "band gap", "method": {"name": "HSE06, without phonons or spin–orbit coupling", "program": "dft", "known_error": "In our tests on 44 magnetic insulators of 3d metals, HSE06 missed the measured gap, mostly an edge of absorption, by 0.7 eV on average, and was usually too wide."}, "notes": ["Whether the gap is direct is judged in the zone of the magnetic cell, which is twice as large as the crystal's primitive cell and folds its bands.", "Excitations within a partly filled d shell can absorb light far below this gap.", "The remaining notes are on the crystal's structure and ground state.", "r²SCAN+U can choose the wrong magnetic order, or give one to a crystal that really has none."], "caution": "The crystal's structure or ground state is in some doubt; see the notes after the results.", "values": {"band_gap_eV": 3.55, "gap_type": "direct", "least_direct_gap_eV": 3.55, "sizes_of_the_largest_moments_within_atomic_spheres_μB": {"Co": 2.65}}, "structure": {"cell": {"a": 10.262, "b": 9.272, "c": 5.501, "beta": 105.54}, "sites": [["Sr", "4e", 0, 0.1945, 0.25], ["Co", "4e", 0, 0.5918, 0.25], ["Ge", "8f", 0.2188, 0.0962, 0.7889], ["O", "8f", 0.107, 0.4161, 0.1326], ["O", "8f", 0.1451, 0.0201, 0.0204], ["O", "8f", 0.1445, 0.2598, 0.6897]], "relaxed_in": "r²SCAN+U (U = 2.3 eV on Co)", "starting_structure": "a calculated one from the Materials Cloud three-dimensional crystals database, as copied in the data set Massive Atomic Diversity"}, "ground_state": {"method": "r²SCAN+U", "program": "dft", "energy_above_hull_meV_per_atom": 0, "band_gap_eV": 2.77, "magnetic_order": "antiferromagnetic"}, "notes_on_the_results": {"notes": ["The remaining notes are on the crystal's structure and ground state.", "One compound that might be among its lowest competing phases, Co₂₉Ge₁₃O₅₆ (from the Materials Project, space group R3, with 98 atoms in its primitive cell), went uncalculated, so the energy above the hull may be too low."]}, "run_times": {"this_property": ["HSE06 single point with band energies (40 atoms, 16 k-points, bands at 1 k-point, spin-polarised): 13 min on 32 vCPUs (Intel Xeon)."]}}